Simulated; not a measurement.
{"formula": "LiNiO2", "space_group": "C2/m", "property": "relaxed structure and formation energy", "method": {"name": "r²SCAN+U (U = 2.4 eV on Ni)", "program": "dft", "known_error": "On oxides and halides with a U in our tests, it missed measured formation enthalpies by 0.03 eV per atom and volumes by 1% on average. Its competing phases and elements may have used any of our builds. Put on one zero, their energies agreed within 0.13 meV per atom in nine of ten, but about one magnetic run in fifty ended in another state."}, "notes": ["A learned potential took the relaxation's first steps, and DFT finished it. No distortion of lower symmetry was looked for, except any that an order of spins or orbitals brings, so the crystal may be unstable against one.", "The hull is built from a list of measured and predicted phases of these elements, in the same method. Most of those were relaxed by a learned potential and then loosely by DFT, which in a few left the potential's cell as it was.", "The energies of the metals with a U, and of O₂, F₂ and Cl₂, each have a shift that is fitted to measured formation enthalpies.", "The formation energy is relative to bcc Li, Ni's fitted energy and O₂'s fitted energy.", "The relaxed crystal is itself among the listed phases, one from the Materials Project.", "Its gap is called direct or indirect in the zone of the magnetic cell, which is twice as large as the crystal's primitive cell and folds its bands.", "In our tests on oxides, the gap in r²SCAN with a U missed measured ones by 0.5 eV on average, and was about as often too wide as too narrow.", "r²SCAN+U can choose the wrong magnetic order, or give one to a crystal that really has none.", "With a U, an order of the d orbitals can distort a crystal far more than it really does."], "caution": "Some of these results are doubtful; see the notes after them.", "values": {"formation_energy_eV_per_atom": -1.505, "energy_above_hull_meV_per_atom": 6, "band_gap_eV": 0.58, "gap_is_direct": false, "least_direct_gap_eV": 1.03, "density_g_per_cm3": 4.84, "volume_Å3_per_atom": 8.37, "magnetic_order": "antiferromagnetic", "kind_of_order_is_decided_in_this_method": true, "net_moment_μB_per_formula_unit": 0.0, "dimensions_of_bonding": 3, "is_polar": false, "nearest_neighbours_Å": {"Ni–O": 1.89, "Li–O": 2.09}, "neighbours": {"Li": "6 O (4 at 2.09 and 2 at 2.12 Å) [LiO₆ octahedron, angles 83 to 97°]", "Ni": "6 O (4 at 1.89 and 2 at 2.13 Å) [NiO₆ octahedron, uneven bonds, angles 86 to 94°]", "O": "3 Ni (2 at 1.89 and 1 at 2.13 Å) and 3 Li (2 at 2.09 and 1 at 2.12 Å)"}, "shortest_distances_of_other_pairs_Å": {"Li–Li": 2.77, "Ni–Ni": 2.77, "Li–Ni": 2.84}, "lowest_mixture_of_other_formulas": [{"formula": "Li2NiO3", "space_group": "C2/m", "share_of_atoms": 0.75, "formation_energy_eV_per_atom": -1.604, "structure_is_from": "the Materials Project"}, {"formula": "NiO", "space_group": "Fm-3m", "share_of_atoms": 0.25, "formation_energy_eV_per_atom": -1.234, "structure_is_from": "the Materials Project"}], "energy_above_that_mixture_meV_per_atom": 6}, "measured": ["The measured enthalpy of formation is −1.537 eV per atom, at 298 K, by oxide melt drop solution calorimetry, for the crystal whose published structure has space group R-3m (quoted by Masoumi, thesis, 2019).", "Measurements find no magnetic order, by muon spin relaxation, on a polycrystal, for the crystal whose published structure has space group R-3m (with disordered, slowly fluctuating moments below 12 K; Bonda et al., arXiv:0807.4651, 2008).", "The measured Weiss temperature is 29 K, with a little nickel in lithium's place, from the magnetic susceptibility, on a powder, for the crystal whose published structure has space group R-3m (Bonda et al., arXiv:0807.4651, 2008).", "A measured enthalpy of formation is usually for about 298 K, and from the elements in their standard states. It includes zero-point motion and the heat that the compound and its elements take up from 0 K, which a calculated formation energy leaves out.", "Measured on LiNiO2 (R-3m): band gap 0.4 eV (powder).", "Measured on LiNiO2 (R-3m): density 4.8 g/cm³.", "Measured on LiNiO2 (rhombohedral CsCl2I type, R-3m): density 4.81 g/cm³.", "Measured on LiNiO2 (R-3m): formation enthalpy -593.2 kJ/mol (powder, 298 K, high-temperature oxide melt drop solution calorimetry)."], "structure": {"cell": {"a": 5.126, "b": 2.774, "c": 5.091, "beta": 112.36}, "sites": [["Li", "2a", 0, 0, 0], ["Ni", "2d", 0, 0.5, 0.5], ["O", "4i", 0.2259, 0, 0.7264]], "relaxed_in": "r²SCAN+U (U = 2.4 eV on Ni)", "before_relaxation": {"source": "a calculated one from the Materials Project", "space_group": "R-3m", "cell": {"a": 2.857, "c": 14.062}, "sites": [["Li", "3a", 0, 0, 0], ["Ni", "3b", 0, 0, 0.5], ["O", "6c", 0, 0, 0.241]]}}, "notes_on_the_results": {"notes": ["The crystal's relaxation began in space group R-3m with 4 atoms in the primitive cell, and didn't keep that symmetry.", "Through its 6 O, Li shares edges with 6 Li and 6 Ni, and corners with 6 Ni. Through its 6 O, Ni shares edges with 6 Li and 6 Ni, and corners with 6 Li.", "Another structure of this formula, one built by analogy with a form of LiFeO₂, in space group Pmmn, lies 2 meV per atom above the crystal, which counts as a tie, and has nearly the same volume.", "Occupations of the d shells' natural orbitals, out of 1 for each spin, with U = 2.4 eV on Ni: Ni, majority 1.00 × 3, 0.99, 0.59 and minority 1.00 × 3, 0.36, 0.24.", "The electrons with a U may settle in several states, and this is the lowest that a search found in this cell. The orbitals with a U have less symmetry than the starting structure, and the atoms were free to follow."]}, "run_times": {"relaxation_and_ground_state": ["r²SCAN+U single point, 35 runs: from 4 s (4 atoms, 256 k-points, spin-polarised) to 21 s (4 atoms, 1,536 k-points, spin-polarised) on 4 vCPUs, summing to 6.5 min.", "r²SCAN+U single point, 9 runs (spin-polarised): from 7 s (16 atoms, 144 k-points, light settings) to 59 s (16 atoms, 1,728 k-points) on 16 vCPUs (AMD EPYC), summing to 2.8 min.", "r²SCAN+U single point (16 atoms, 400 k-points, spin-polarised, light settings): 3 s on one H100 GPU.", "r²SCAN+U search for the lowest filling of the orbitals, 4 runs (spin-polarised, light settings): from 2 s (4 atoms, 64 k-points) to 8 s (8 atoms, 48 k-points) on 4 vCPUs, summing to 20 s.", "r²SCAN+U relaxation (4 atoms, 1,323 k-points, spin-polarised, 6 steps): 11 s on 4 vCPUs (Intel Xeon 6975P-C).", "r²SCAN+U relaxation, 5 runs (spin-polarised): from 17 s (4 atoms, 1,183 k-points, 10 steps) to 77 s (8 atoms, 3,456 k-points, 7 steps) on 16 vCPUs, summing to 2.7 min.", "r²SCAN+U relaxation (16 atoms, 324 k-points, spin-polarised, 13 steps): 6 s on one H100 GPU.", "r²SCAN+U single point with band energies, 3 runs (8 atoms, 588 k-points, spin-polarised): from 9 s (bands at 37 k-points) to 16 s (bands at 513 k-points) on 16 vCPUs (AMD EPYC), summing to 39 s.", "Together these used 2.1 vCPU-hours and 10 s of an H100."]}}